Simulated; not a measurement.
{"title": "The residual resistivity of PtAl (B20) with a long-range order of 0.75", "composition, at.%": {"Al": 50.0, "Pt": 50.0}, "the perfect crystal": "PtAl (B20), P2_13 (198)", "series": ["The residual resistivity of PtAl (B20) as it loses its order", "The residual resistivity of aluminides with a long-range order of about 0.75"], "method": "The Kubo–Greenwood formula, summed by our own script on the levels and velocities of plane-wave PAW DFT in VASP 6.6.1, in r²SCAN, PBEsol and LDA, all on structures that PBEsol relaxed at 400 eV on 2×2×2 k-points. Each method has one self-consistent run on each cell, on 8 other inequivalent k-points, at 400 eV, with a Gaussian smearing of 0.1 eV and the PBE PAW datasets Al and Pt. The runs have no spin, and no moments were tried. A periodic cell conducts perfectly by itself, so each one's conductivity, as a mean over directions, was summed with an added scattering rate η of 0.1 to 0.5 eV (a Lorentzian's half width), and fitted to 1/(ρ + aη) + cη. The result is the cells' mean ρ, and the extrapolation is our own. The atoms are at rest, so it leaves out phonons, as well as grain boundaries, surfaces, spin–orbit coupling and localisation beyond the cell.", "structures found by": "Three supercells of different shapes each had 96 Al and 96 Pt sites. In each, 12 random atoms of each element swapped places. The long-range order is 1 less the shares of each element's sites that hold the other, so that 0 is random. Each cell was shaken and relaxed on the learned potential PET-MAD, and PBEsol then relaxed its atoms and its cell. The disorder is frozen in, and wasn't annealed. We didn't calculate whether the crystal would hold so much, or would hold it in this form, so a real film may instead have other defects, clusters or a second phase.", "our tests": "We compared about 680 of our results with about 3 defects for each 100 sites, in PBEsol, with the dilute limit by another method and program, which they needn't match exactly. In hosts with ample carriers, about 530 defects with no spin gave a median of 0.99 times that limit, with four fifths between 0.78 and 1.22 times, and all between 0.3 and 2.5. Another 70 weak scatterers, whose limit is under 5 µΩ·cm, gave 0.8 to 2.3 times, and 34 that were run with spin 0.2 to 1.9. In semimetals and other hosts with few carriers, 46 gave 0.1 to 3.3 times. That leaves out the cases that we call unresolved and ten whose guests lay in another place, and no larger amount was compared. The functionals share these errors, so their spread is no bound on them.", "lab check": "This method narrowly passed its lab check on crystals. r²SCAN (or PBEsol, for three with moments) was off by a factor of 1.32 on average, where our limit for passing is 1.35, against the measured residual resistivities of 21 crystals with 2 to 26% of vacancies or solutes. It gave 0.6 to 1.3 times the measured value, but 3.5 times for one nitride whose perfect crystal is unstable. It put in the right order all ten pairs that differ only in amount, and whose measured values differ by over 20%. None had interstitials or exchanged atoms, and none was of NiAl, TiN, Ru, Mo, Rh or Ir.", "doubts": ["Spin–orbit coupling, which these values lack, raised the resistivity of a lone defect of their sort by 39% in our other runs.", "Some of these results are doubtful; see the notes after them."], "results": {"r²SCAN": {"the residual resistivity, in µΩ·cm": 151, "the same from each cell alone, µΩ·cm": [147, 147, 158], "the same from η of 0.2 to 0.6 eV, µΩ·cm": 154, "the same for the perfect crystal, which should give zero, µΩ·cm": 12.7, "states at the Fermi level, per eV and atom": 0.27, "energy over the perfect crystal, eV per atom": 0.209}, "PBEsol": {"the residual resistivity, in µΩ·cm": 147, "the same from each cell alone, µΩ·cm": [144, 144, 154], "the same from η of 0.2 to 0.6 eV, µΩ·cm": 151, "the same for the perfect crystal, which should give zero, µΩ·cm": 14.5, "states at the Fermi level, per eV and atom": 0.29, "the perfect crystal's states there": 0.12, "energy over the perfect crystal, eV per atom": 0.201}, "LDA": {"the residual resistivity, in µΩ·cm": 146, "the same from each cell alone, µΩ·cm": [142, 143, 152], "the same from η of 0.2 to 0.6 eV, µΩ·cm": 149, "the same for the perfect crystal, which should give zero, µΩ·cm": 14.5, "states at the Fermi level, per eV and atom": 0.29, "the perfect crystal's states there": 0.12, "energy over the perfect crystal, eV per atom": 0.204}}, "the methods' range, as % of their mean": 3, "each element's rough share of the states at the Fermi level within the atoms' spheres, in r²SCAN, %": {"Al": 12, "Pt": 88}, "the relaxed cells, in PBEsol": {"density, g/cm³": 12.4, "the perfect crystal's density, g/cm³": 12.8, "swelling over the perfect crystal with as many sites, % by volume (unsure by 0.5 points or more)": 2.9, "the largest principal strain of any cell against the perfect crystal, at equal volumes, % (unsure by up to 2 points)": 1.3, "rms move of the atoms from their sites, Å": 0.26, "shortest and typical distance from an atom of the first element to the nearest of the second, Å": {"Al–Al": [2.57, 2.78], "Al–Pt": [2.38, 2.51], "Pt–Pt": [2.66, 2.81]}}, "the first cell": {"vectors, Å": [[-0.02, -9.799, -9.761], [0.125, -9.898, 9.86], [-14.739, 0.079, -0.109]], "atoms, Å": [["Al", -5.77, -10.75, 4.15], ["Al", -6.42, -13.96, 1.71], ["Al", -8.1, -11.27, 0.75], ["Al", -8.64, -12.88, 3.48], ["Al", -9.03, -13.93, 0.78], ["Al", -5.72, -5.6, -0.82], ["Al", -8.19, -6.42, -4.21], ["Al", -8.91, -8.06, -1.79], ["Al", -6.52, -8.99, 1.64], ["Al", -8.12, -6.49, 0.71], ["Al", -9.0, -7.94, 3.35], ["Al", -5.57, -15.27, -0.95], ["Al", -6.52, -9.3, 6.55], ["Al", -8.64, -17.76, -1.82], ["Al", -5.62, -0.75, -0.81], ["Al", -6.9, -3.94, -3.24], ["Al", -9.06, -3.02, -1.83], ["Al", -5.42, -10.6, -5.51], ["Al", -6.67, -4.07, 1.75], ["Al", -8.17, -1.61, 0.88], ["Al", -5.64, -10.63, -0.89], ["Al", -6.64, -14.17, -3.42], ["Al", -7.93, -11.22, -4.1], ["Al", -9.15, -12.83, -1.82], ["Al", -5.38, -15.7, 3.95], ["Al", -6.38, -8.95, -8.21], ["Al", -7.81, -16.48, 0.63], ["Al", -9.09, -8.05, -6.75], ["Al", -6.66, -8.21, -5.38], ["Al", -0.85, -10.81, 4.24], ["Al", -1.18, -14.02, 1.91], ["Al", -3.13, -11.41, 0.67], ["Al", -4.01, -13.01, 3.14], ["Al", -3.68, -14.29, 0.72], ["Al", -0.73, -5.75, -0.76], ["Al", -1.52, -9.07, -3.17], ["Al", -4.22, -8.01, -1.93], ["Al", -0.86, -5.8, 4.22], ["Al", -1.96, -8.97, 1.77], ["Al", -3.26, -6.64, 0.72], ["Al", -4.25, -8.09, 3.21], ["Al", -0.59, -15.66, -0.55], ["Al", -1.75, -9.13, 6.69], ["Al", -3.32, -6.72, 5.81], ["Al", -0.7, -0.89, -0.72], ["Al", -1.6, -4.34, -3.13], ["Al", -3.09, -11.46, 5.78], ["Al", -4.15, -3.24, -1.47], ["Al", -4.32, -4.13, -4.11], ["Al", -0.86, -10.74, -5.51], ["Al", -1.67, -4.23, 1.73], ["Al", -3.13, -1.88, 0.87], ["Al", -4.2, -3.44, 3.37], ["Al", -0.74, -10.64, -0.78], ["Al", -1.72, -14.01, -3.02], ["Al", -3.2, -11.63, -3.92], ["Al", -0.59, -15.44, 4.23], ["Al", -1.63, -9.26, -8.12], ["Al", -3.08, -16.89, 0.77], ["Al", -2.08, -7.97, -5.78], ["Al", -10.29, -10.55, 4.21], ["Al", -11.77, -13.85, 1.59], ["Al", -13.88, -12.69, 0.62], ["Al", -12.94, -10.67, 3.15], ["Al", -11.5, -13.09, 4.16], ["Al", -10.59, -5.71, -0.79], ["Al", -11.48, -9.03, -3.28], ["Al", -12.96, -6.64, -4.26], ["Al", -13.94, -8.12, -1.95], ["Al", -10.5, -5.44, 4.34], ["Al", -11.19, -8.97, 1.79], ["Al", -12.93, -6.37, 0.77], ["Al", -13.99, -7.91, 3.35], ["Al", -14.26, -8.74, 0.66], ["Al", -10.66, -15.09, -1.06], ["Al", -11.49, -9.23, 6.37], ["Al", -12.95, -6.54, 5.65], ["Al", -13.97, -8.27, 7.9], ["Al", -11.42, -17.87, -0.84], ["Al", -10.56, -0.84, -0.88], ["Al", -11.53, -4.2, -3.12], ["Al", -13.1, -11.61, 5.71], ["Al", -13.96, -3.21, -1.76], ["Al", -10.23, -10.62, -5.78], ["Al", -11.36, -4.07, 1.69], ["Al", -13.06, -1.68, 0.54], ["Al", -14.0, -3.36, 3.13], ["Al", -12.97, -10.58, -6.58], ["Al", -10.59, -10.45, -0.79], ["Al", -12.98, -11.72, -4.03], ["Al", -13.79, -13.3, -1.92], ["Al", -10.56, -5.85, -5.63], ["Al", -11.57, -9.0, -8.16], ["Al", -13.15, -16.44, 0.77], ["Al", -13.93, -8.02, -6.65], ["Al", -10.42, -16.29, 1.53], ["Pt", -8.07, -10.38, 3.04], ["Pt", -6.22, -13.3, 4.19], ["Pt", -5.55, -11.57, 1.64], ["Pt", -6.29, -9.15, -3.2], ["Pt", -9.03, -8.9, -4.26], ["Pt", -8.12, -5.59, -1.75], ["Pt", -6.58, -8.01, -0.71], ["Pt", -5.8, -6.29, -3.38], ["Pt", -5.71, -5.69, 4.17], ["Pt", -9.01, -8.88, 0.69], ["Pt", -8.25, -5.56, 3.03], ["Pt", -6.58, -8.28, 4.12], ["Pt", -5.71, -6.55, 1.59], ["Pt", -8.16, -6.39, 5.56], ["Pt", -8.98, -9.03, 5.69], ["Pt", -8.21, -15.23, -1.55], ["Pt", -6.39, -18.0, -0.74], ["Pt", -5.69, -6.78, 6.69], ["Pt", -7.91, -11.57, 5.67], ["Pt", -9.36, -4.19, -4.28], ["Pt", -8.0, -10.53, 8.33], ["Pt", -6.66, -3.13, -0.71], ["Pt", -5.33, -11.78, 6.74], ["Pt", -9.0, -12.72, -6.81], ["Pt", -9.09, -4.14, 0.49], ["Pt", -7.81, -10.17, -6.61], ["Pt", -6.59, -12.82, -5.62], ["Pt", -5.61, -11.53, -8.03], ["Pt", -8.96, -13.56, -4.19], ["Pt", -8.18, -10.47, -1.63], ["Pt", -6.89, -12.97, -0.58], ["Pt", -5.63, -11.81, -3.15], ["Pt", -9.27, -18.61, 0.58], ["Pt", -8.25, -15.45, 2.91], ["Pt", -5.44, -16.23, 1.43], ["Pt", -3.2, -10.62, 3.23], ["Pt", -1.9, -13.21, 4.46], ["Pt", -0.73, -11.18, 1.75], ["Pt", -3.14, -6.29, -4.29], ["Pt", -3.75, -9.11, -4.21], ["Pt", -3.27, -5.62, -1.63], ["Pt", -1.57, -8.11, -0.72], ["Pt", -0.58, -6.72, -3.31], ["Pt", -4.2, -9.02, 0.65], ["Pt", -3.13, -5.78, 3.16], ["Pt", -1.77, -8.19, 4.26], ["Pt", -0.67, -6.75, 1.75], ["Pt", -3.79, -8.25, 7.99], ["Pt", -4.22, -9.25, 5.49], ["Pt", -2.97, -15.5, -1.43], ["Pt", -1.38, -18.17, -0.57], ["Pt", -0.73, -6.75, 6.67], ["Pt", -2.98, -10.85, 8.3], ["Pt", -1.63, -3.31, -0.71], ["Pt", -0.7, -11.67, 6.71], ["Pt", -4.17, -4.21, 0.86], ["Pt", -3.1, -10.68, -6.56], ["Pt", -1.76, -13.12, -5.56], ["Pt", -0.59, -11.59, -7.93], ["Pt", -4.07, -12.92, -1.2], ["Pt", -4.08, -14.05, -3.9], ["Pt", -3.1, -10.36, -1.71], ["Pt", -1.32, -13.19, -0.48], ["Pt", -0.71, -11.67, -3.08], ["Pt", -4.53, -8.1, -6.61], ["Pt", -4.03, -9.34, -9.04], ["Pt", -3.03, -15.36, 2.86], ["Pt", -0.67, -16.69, 1.98], ["Pt", -12.68, -10.53, 0.73], ["Pt", -13.99, -13.04, 3.17], ["Pt", -10.34, -11.86, 1.98], ["Pt", -13.94, -9.21, -4.45], ["Pt", -13.04, -5.68, -1.76], ["Pt", -11.72, -8.07, -0.69], ["Pt", -10.59, -6.67, -3.17], ["Pt", -12.88, -5.62, 3.24], ["Pt", -11.53, -8.2, 4.1], ["Pt", -10.56, -6.53, 1.69], ["Pt", -14.0, -9.21, 5.44], ["Pt", -12.97, -15.79, -1.61], ["Pt", -10.6, -6.9, 6.73], ["Pt", -13.83, -4.19, -4.15], ["Pt", -12.85, -10.51, 8.07], ["Pt", -11.54, -3.23, -0.8], ["Pt", -10.66, -11.65, 6.46], ["Pt", -13.99, -4.14, 0.68], ["Pt", -11.67, -12.71, -5.81], ["Pt", -10.83, -11.34, -8.21], ["Pt", -11.54, -13.96, -3.29], ["Pt", -14.16, -14.05, -4.28], ["Pt", -13.06, -10.48, -1.93], ["Pt", -11.62, -12.8, -0.63], ["Pt", -10.49, -11.31, -3.3], ["Pt", -13.91, -9.05, -9.04], ["Pt", -12.66, -15.57, 3.12], ["Pt", -11.51, -8.24, -5.78]]}, "notes_on_the_results": {"doubts": ["The perfect crystal should give zero, but gives 15 µΩ·cm in PBEsol and 14 µΩ·cm in LDA, as the fit can take low transitions between a crystal's own bands for scattering. This value may be too high by about as much.", "The perfect crystal has few or slow carriers, which so few k-points sample poorly, so with few or weak defects the value may be off severalfold."]}, "run_times": ["relaxations with the learned potential PET-MAD, and not DFT, 4 runs (192 atoms): 38 to 82 s each on 4 vCPUs (AMD EPYC).", "PBEsol relaxation, in VASP, 4 runs (192 atoms): 502 to 4,374 s each on 32 vCPUs (AMD EPYC, Intel Xeon).", "r²SCAN single point with optical matrix elements, in VASP, 6 runs (192 atoms): 1,382 to 2,637 s each on 32 vCPUs (AMD EPYC).", "PBEsol single point with optical matrix elements, in VASP, 6 runs (192 atoms): 783 to 1,821 s each on 32 vCPUs (AMD EPYC).", "LDA single point with optical matrix elements, in VASP, 6 runs (192 atoms): 755 to 1,561 s each on 32 vCPUs (AMD EPYC, Intel Xeon)."]}